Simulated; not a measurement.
{"formula": "ScCoNi", "space_group": "Imma", "property": "Bader charges", "method": {"name": "r²SCAN, with Bader's analysis of the density", "program": "our DFT code", "known_error": "In our tests on over 100 crystals, our DFT code's and VASP's mean charges of an element differed by 0.01 e in the median, and by about 0.3 e at most, in perchlorates, where our DFT code's match a calculation with all the electrons."}, "notes": ["A Bader charge is not an oxidation state: in a salt it's usually smaller, and in an alloy it also counts how the atoms share the space.", "Our own script averages the atoms' charges, and gives any maximum of the density on a bond between two like atoms of a non-metal or metalloid to those atoms.", "Electrons between the atoms, as in an electride, count as an atom's unless the density has a maximum there.", "The remaining notes are on the crystal's structure and ground state.", "r²SCAN puts the magnetic metals Cr, Fe and Co too low in energy beside many of their compounds, so one that has been made can seem unstable, most of all where that element is among its competing phases.", "r²SCAN can give a metal moments that are too large, or that the real one lacks, and can choose the wrong order."], "structure": {"cell": {"a": 4.716, "b": 4.872, "c": 7.058}, "sites": [["Sc", "4e", 0, 0.25, 0.6223], ["Co", "4c", 0.25, 0.25, 0.25], ["Ni", "4a", 0, 0, 0]], "relaxed_in": "r²SCAN", "starting_structure": "a calculated one from the Alexandria database"}, "values": {"mean_charges_e": {"Sc": 1.49, "Co": -0.67, "Ni": -0.81}, "mean_basin_volumes_Å3": {"Sc": 10.7, "Co": 14.9, "Ni": 15.0}}, "ground_state": {"method": "r²SCAN", "program": "our DFT code", "energy_above_hull_meV_per_atom": 35, "magnetic_order": "ferromagnetic"}, "run_times": {"this_property": ["Our DFT code, r²SCAN single point with Bader charges (6 atoms, 1,152 k-points, spin-polarised): 94 s on 4 vCPUs (Intel Xeon)."]}}